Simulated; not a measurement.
{"formula": "CaHg", "space_group": "Pm-3m", "property": "relaxed structure and formation energy", "method": {"name": "r²SCAN", "program": "our DFT code", "known_error": "On alloys and other crystals with few anions or none in our tests, it missed measured formation enthalpies by 0.05 eV per atom and volumes by 1.5% on average. Its competing phases and elements may have used one too. Put on one zero, their energies agreed within 0.13 meV per atom in nine of ten, but about one magnetic run in fifty ended in another state."}, "notes": ["A learned potential took the relaxation's first steps, and DFT finished it. No distortion of lower symmetry was looked for, except any that an order of spins or orbitals brings, so the crystal may be unstable against one.", "The values with spin–orbit coupling rest on a further run, with no atom moved. All the others leave it out. In our tests on six compounds, our DFT code and VASP differed by 0.01 eV per atom on average in the coupling's effect on the formation energy.", "The hull is built from a list of measured and predicted phases of these elements, in the same method. Most of those were relaxed by a learned potential and then loosely by DFT, which in a few left the potential's cell as it was.", "The states at the Fermi level are averaged over about 0.1 eV.", "The formation energy is relative to fcc Ca and solid Hg."], "caution": "Some of these results are doubtful; see the notes after them.", "structure": {"cell": {"a": 3.755}, "sites": [["Ca", "1a", 0, 0, 0], ["Hg", "1b", 0.5, 0.5, 0.5]], "relaxed_in": "r²SCAN", "before_relaxation": {"source": "a calculated one from the Materials Project", "space_group": "Pm-3m", "cell": {"a": 3.755}, "sites": [["Ca", "1a", 0, 0, 0], ["Hg", "1b", 0.5, 0.5, 0.5]]}}, "values": {"formation_energy_eV_per_atom": -0.604, "energy_above_hull_meV_per_atom": 0, "cohesive_energy_eV_per_atom": 1.88, "band_gap_eV": 0.0, "states_at_fermi_level_per_eV_per_atom": 0.54, "unenhanced_sommerfeld_coefficient_mJ_per_K2_per_mol_of_atoms": 1.28, "density_g_per_cm3": 7.55, "volume_Å3_per_atom": 26.47, "magnetic_order": "none", "formation_energy_with_spin_orbit_eV_per_atom": -0.666, "band_gap_with_spin_orbit_eV": 0.0, "states_at_fermi_level_with_spin_orbit_per_eV_per_atom": 0.57, "dimensions_of_bonding": 3, "is_polar": false, "nearest_neighbours_Å": {"Ca–Hg": 3.25}, "neighbours": {"Ca": "8 Hg at 3.25 Å and 6 Ca at 3.76 Å", "Hg": "8 Ca at 3.25 Å [cube]"}, "shortest_distances_of_other_pairs_Å": {"Hg–Hg": 3.76}, "lowest_mixture_of_other_formulas": [{"formula": "Ca6Hg5", "space_group": "Immm", "share_of_atoms": 0.688, "formation_energy_eV_per_atom": -0.529, "structure_is_from": "Alexandria"}, {"formula": "Ca2Hg3", "space_group": "Cmcm", "share_of_atoms": 0.312, "formation_energy_eV_per_atom": -0.533, "structure_is_from": "Alexandria"}], "energy_above_that_mixture_meV_per_atom": -74}, "measured": ["The measured melting point is 1234 K, by thermal analysis (quoted by Hirayama et al., Solubility Data Series, 1986).", "Measured: band gap 0 eV (B2 (CsCl type), a metal, no gap).", "Measured: formation enthalpy -114 kJ/mol (298 K, Knudsen effusion mass spectrometry).", "Measured: formation enthalpy -114 kJ/mol, or -0.589 eV/atom (298 K, Knudsen effusion mass spectrometry)."], "notes_on_the_results": {"notes": ["Learned potentials relaxed some other structures of this formula and put them higher, and DFT didn't calculate them, so one may still be lower. The nearest is in space group Cmcm, and is estimated to lie about 40 meV per atom higher.", "The relaxed crystal is itself among the listed phases, one from the Materials Project, and the Materials Project or the COD lists a sample in its space group.", "No lower state came from starting with parallel or opposed spins."]}, "run_times": {"relaxation_and_ground_state": ["Our DFT code, r²SCAN single point, 9 runs: from 4 s (2 atoms, 11×11×11 k-mesh, light settings) to 9 s (4 atoms, 512 k-points, spin-polarised, light settings) on 4 vCPUs (AMD EPYC), summing to 48 s.", "Our DFT code, r²SCAN relaxation, 2 runs (2 atoms, 4 steps): 7 s (13×13×13 k-mesh) and 7 s (4,000 k-points) on 4 vCPUs (AMD EPYC).", "Our DFT code, r²SCAN single point with band energies (2 atoms, 864 k-points, bands at 146 k-points): 6 s on 4 vCPUs (AMD EPYC).", "Our DFT code, r²SCAN single point with density of states (2 atoms, 2,916 k-points): 6 s on 4 vCPUs (AMD EPYC).", "Our DFT code, r²SCAN+SOC single point with density of states (2 atoms, 2,916 k-points): 11 s on 4 vCPUs (AMD EPYC).", "Together these used 5.7 vCPU-minutes."]}}